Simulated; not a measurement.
{"formula": "YSc2Pd4Zn", "space_group": "R-3m", "property": "relaxed structure and formation energy", "method": {"name": "r²SCAN", "program": "dft", "known_error": "On alloys and other crystals with few anions or none in our tests, it missed measured formation enthalpies by 0.05 eV per atom and volumes by 1.5% on average. Its competing phases and elements may have used any of our builds. Put on one zero, their energies agreed within 0.13 meV per atom in nine of ten, but about one magnetic run in fifty ended in another state."}, "notes": ["A learned potential took the relaxation's first steps, and DFT finished it. No distortion of lower symmetry was looked for, except any that an order of spins or orbitals brings, so the crystal may be unstable against one.", "The hull is built from a list of measured and predicted phases of these elements, in the same method. Most of those were relaxed by a learned potential and then loosely by DFT, which in a few left the potential's cell as it was.", "In our tests the cohesive energies of 22 transition metals missed by 0.4 eV per atom on average, and a compound carries its elements' errors in proportion.", "The states at the Fermi level are averaged over about 0.1 eV.", "A label such as Pd1 counts that element's sites, in the structure's order.", "Our list of phases has no other structure of this formula, so none was compared."], "structure": {"cell": {"a": 4.593, "c": 23.638}, "sites": [["Y", "3a", 0, 0, 0], ["Sc", "6c", 0, 0, 0.2396], ["Pd", "6c", 0, 0, 0.1254], ["Pd", "6c", 0, 0, 0.3907], ["Zn", "3b", 0, 0, 0.5]], "relaxed_in": "r²SCAN", "before_relaxation": {"source": "a calculated one from the Alexandria database", "space_group": "R-3m", "cell": {"a": 4.607, "c": 23.964}, "sites": [["Y", "3a", 0, 0, 0], ["Sc", "6c", 0, 0, 0.2405], ["Pd", "6c", 0, 0, 0.1259], ["Pd", "6c", 0, 0, 0.3897], ["Zn", "3b", 0, 0, 0.5]]}}, "values": {"formation_energy_eV_per_atom": -0.805, "energy_above_hull_meV_per_atom": 66, "cohesive_energy_eV_per_atom": 4.56, "band_gap_eV": 0.0, "states_at_fermi_level_per_eV_per_atom": 0.66, "unenhanced_sommerfeld_coefficient_mJ_per_K2_per_mol_of_atoms": 1.56, "density_g_per_cm3": 7.73, "volume_Å3_per_atom": 18.0, "magnetic_order": "none", "dimensions_of_bonding": 3, "is_polar": false, "nearest_neighbours_Å": {"Pd–Zn": 2.58, "Sc–Pd": 2.7, "Y–Pd": 2.96}, "neighbours": {"Y": "8 Pd (2 at 2.96 and 6 at 2.98 Å) and 6 Sc at 3.46 Å", "Sc": "7 Pd (1 at 2.70, 3 at 2.76 and 3 at 2.79 Å), 3 Zn at 3.16 Å and 3 Y at 3.46 Å", "Pd1": "4 Sc (1 at 2.70 and 3 at 2.76 Å), 3 Zn at 2.83 Å, 1 Y at 2.96 Å and 3 Pd at 3.10 Å", "Pd2": "1 Zn at 2.58 Å, 3 Sc at 2.79 Å, 3 Y at 2.98 Å and 3 Pd at 3.10 Å", "Zn": "8 Pd (2 at 2.58 and 6 at 2.83 Å) and 6 Sc at 3.16 Å"}, "lowest_mixture_of_other_formulas": [{"formula": "ScPd", "space_group": "Pm-3m", "share_of_atoms": 0.333, "formation_energy_eV_per_atom": -0.908, "structure_is_from": "the Materials Project"}, {"formula": "Sc2Pd5Zn", "space_group": "Pbam", "share_of_atoms": 0.333, "formation_energy_eV_per_atom": -0.894, "structure_is_by_analogy": true}, {"formula": "YPdZn", "space_group": "Pnma", "share_of_atoms": 0.25, "formation_energy_eV_per_atom": -0.771, "structure_is_from": "the Materials Project"}, {"formula": "YPd", "space_group": "Pnma", "share_of_atoms": 0.083, "formation_energy_eV_per_atom": -0.922, "structure_is_by_analogy": true}], "energy_above_that_mixture_meV_per_atom": 66}, "notes_on_the_results": {"notes": ["The formation energy is relative to hcp Y (ferromagnetic in r²SCAN, unlike the real metal; the moments lower that metal by about 40 meV per Y atom), hcp Sc (ferromagnetic in r²SCAN, unlike the real metal; the moments lower that metal by about 40 meV per Sc atom), fcc Pd (ferromagnetic in r²SCAN, unlike the real metal; the moments lower that metal by about 10 meV per Pd atom) and hcp Zn.", "No lower state came from starting with parallel or opposed spins."]}, "run_times": {"relaxation_and_ground_state": ["The learned potential PET-MAD, first guess at the structure, which DFT may not use (8 atoms): 14 s on 4 vCPUs (AMD EPYC).", "r²SCAN single point, 9 runs: from 7 s (8 atoms, 256 k-points, light settings) to 50 s (16 atoms, 128 k-points, spin-polarised, light settings) on 4 vCPUs, summing to 3.3 min.", "r²SCAN single point, 2 runs (16 atoms, 128 k-points, spin-polarised, light settings): 13 s each on 16 vCPUs (AMD EPYC).", "r²SCAN relaxation (8 atoms, 256 k-points, 6 steps): 16 s on 4 vCPUs (AMD EPYC).", "r²SCAN single point with band energies (8 atoms, 392 k-points, bands at 154 k-points): 7 s on 16 vCPUs (AMD EPYC).", "Together these used 24 vCPU-minutes."]}}